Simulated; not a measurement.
{"formula": "Na2CrIr2S6", "space_group": "C2/m", "property": "band gap", "method": {"name": "HSE06, without phonons or spin–orbit coupling", "program": "dft", "known_error": "In our tests on 44 magnetic insulators of 3d metals, HSE06 missed the measured gap, mostly an edge of absorption, by 0.7 eV on average, and was usually too wide."}, "notes": ["The least direct gap is taken within one spin.", "HSE06's band edges were sought on its k-mesh, at points where the ground state's bands lie at or near their edges, and where its own levels pointed to a narrower gap. So a place that symmetry doesn't fix is usually taken from those bands, and is only rough.", "HSE06 can open a false gap in a magnetic chalcogenide, pnictide or intermetallic compound of V, Cr, Fe, Co or Ni that is really a metal, or make a real gap far too wide: in one of our tests three times the measured one.", "HSE06 with spin–orbit coupling isn't set up here for magnets.", "Spin–orbit coupling, which is left out, may change this gap.", "Coordinates of k are in the reciprocal axes of the conventional cell.", "The remaining notes are on the crystal's structure and ground state.", "Without a U, r²SCAN can turn an insulating sulfide or selenide with moments into a metal, as r²SCAN did GaV₄S₈ in our tests, though most such metals had no gap in HSE06 either.", "r²SCAN can give a metal moments that are too large, or that the real one lacks, and can choose the wrong order."], "values": {"band_gap_eV": 0.07, "gap_type": "indirect", "valence_top_at": "near k = (0, 0.73, 0.44)", "conduction_bottom_at": "near k = (0.36, 1, −0.06)", "least_direct_gap_eV": 0.32, "least_direct_gap_at": "near k = (0.47, 0.2, 0.01)", "band_gap_with_spin_orbit_eV": null}, "structure": {"cell": {"a": 6.09, "b": 10.73, "c": 6.823, "beta": 107.56}, "sites": [["Na", "4g", 0, 0.1652, 0], ["Cr", "2c", 0, 0, 0.5], ["Ir", "4h", 0, 0.3351, 0.5], ["S", "4i", 0.2763, 0, 0.3056], ["S", "8j", 0.2314, 0.1706, 0.6916]], "relaxed_in": "r²SCAN", "starting_structure": "a calculated one from the Alexandria database"}, "ground_state": {"method": "r²SCAN", "program": "dft", "energy_above_hull_meV_per_atom": 71, "band_gap_eV": 0.0, "band_gap_with_spin_orbit_eV": 0.0, "magnetic_order": "ferromagnetic"}, "notes_on_the_results": {"notes": ["Both edges belong to the majority spin.", "The remaining notes are on the crystal's structure and ground state.", "The ground state's Fermi level lies about 0.4 eV below a gap of about 1.3 eV, with 1 hole between them for every 11 atoms."]}, "run_times": {"this_property": ["HSE06 single point with band energies, 6 runs (11 atoms, 80 k-points, spin-polarised): from 34 s (bands at 16 k-points) to 2.2 min (bands at 17 k-points) on 16 vCPUs, summing to 9.6 min.", "PBEsol+U single point, 6 runs (11 atoms, 18 k-points, spin-polarised): 9 to 15 s each on 4 vCPUs (Intel Xeon), summing to 73 s.", "PBEsol+U search for the lowest filling of the orbitals (11 atoms, 18 k-points, spin-polarised, light settings): 13 s on 4 vCPUs (Intel Xeon).", "Together these used 2.7 vCPU-hours."]}}